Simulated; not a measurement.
{"formula": "HfTiMnFe", "space_group": "P4mm", "property": "magnetocrystalline anisotropy and orbital moments", "method": {"name": "r²SCAN with spin–orbit coupling, in the projected form, by second variation, summed by tetrahedra", "program": "dft", "known_error": "On 20 ferromagnetic metals in our tests, given their measured structures and orders, it had the measured easy direction for 16 and the anisotropy constant within a factor of two for 10, but another order can reverse its sign. r²SCAN has no unique form for spins that can tilt. On 60 random magnets with small cells, in the DFT code but with smearing, older PAW data and coarser k-meshes, the spin–orbit part in its multicollinear form, which we trust less, differed from the projected form's by a median of 21%, and had the other sign for 6. In the projected form, second variation came within 10% of self-consistent runs for 56 of the 58 of those that had both."}, "notes": ["The anisotropy field is 2K/M, the magnetic hardness is √(K/μ₀M²), and the bound on the energy product is for a coercivity as large as that field.", "With so heavy an element, second variation can be a third off a self-consistent result.", "The anisotropy is for 0 K, and includes the dipolar energy. We haven't tested the orbital moments against measurements.", "The remaining notes are on the crystal's structure and ground state.", "r²SCAN puts the magnetic metals Cr, Fe and Co too low in energy beside many of their compounds, so one that has been made can seem unstable, most of all where that element is among its competing phases.", "r²SCAN can give a metal moments that are too large, or that the real one lacks, and can choose the wrong order."], "values": {"anisotropy_constant_MJ_per_m3": 11.5, "anisotropy_energy_meV_per_magnetic_atom": 2.2, "easy_axis": "c", "direction_is_clear_of_the_k_point_error": true, "anisotropy_field_T": 55, "magnetic_hardness_parameter": 7.28, "bound_on_the_energy_product_kJ_per_m3": 54, "spin_magnetisation_T": 0.52, "orbital_moments_μB": {"spins along c": {"Hf": -0.086, "Ti": -0.014, "Mn": -0.046, "Fe": 0.033}, "spins along a": {"Hf": -0.05, "Ti": -0.024, "Mn": -0.011, "Fe": 0.045}}}, "structure": {"cell": {"a": 3.113, "c": 6.443}, "sites": [["Hf", "1a", 0, 0, 0], ["Ti", "1a", 0, 0, 0.4715], ["Mn", "1b", 0.5, 0.5, 0.7188], ["Fe", "1b", 0.5, 0.5, 0.2562]], "relaxed_in": "r²SCAN", "starting_structure": "a calculated one from the Alexandria database"}, "ground_state": {"method": "r²SCAN", "program": "dft", "energy_above_hull_meV_per_atom": 85, "magnetic_order": "ferrimagnetic"}, "notes_on_the_results": {"notes": ["Spin–orbit coupling is added to the collinear state by second variation. In r²SCAN the spin moments within atomic spheres are Hf −0.45, Ti −0.95, Mn 3.19, Fe 1.92 μB. The magnetic atoms are taken to be those of Mn and Fe.", "The easy axis is c. Spins at right angles to it, along a, cost 2.24 meV per magnetic atom more, so K = 11.49 MJ/m³, to within about 0.20 from the k-points and how they are summed.", "In meV per magnetic atom, the energy along a less that along c is made of +2.23 from spin–orbit coupling in second variation with smearing, +0.02 from removing the smearing and −0.01 from the dipolar fields between the atoms (without a sample's shape). Half the change in each element's spin–orbit energy is Hf +2.19, Ti +0.04, Mn −0.13, Fe +0.00. That splits what two elements cause together equally between them, and would add up to the first part if second order were exact.", "Orbital moments are means over a site's atoms, projected on orthogonalised (Löwdin) atomic orbitals, in second variation, and positive where parallel to the atom's spin.", "The dipolar part is summed over the spin density of the run without spin–orbit coupling. It leaves out each atom's field on itself, taking an atom to be all the points that lie nearest to it.", "In its projected form, r²SCAN sees the spin density only along the direction that is being tested, so a tilt of the spins away from that direction has no exchange field.", "The finest k-mesh has 15,552 points. The directions' energies are summed on it by tetrahedra, which have no smearing but converge more slowly with the k-mesh. The density, the spin and orbital moments and the elements' shares have a Gaussian smearing of 0.1 eV. The PAW data and the cutoff, of 561 eV, are the defaults of the DFT code."]}, "run_times": {"this_property": ["r²SCAN single point (4 atoms, 576 k-points, spin-polarised): 26 s on 4 vCPUs (Intel Xeon).", "NumPy and SciPy, dipolar sum over the spin density: 2 s on 4 vCPUs (Intel Xeon).", "r²SCAN single point with force-theorem magnetic anisotropy, continued from the converged state, 2 runs (4 atoms, 576 k-points, spin-polarised): 2.5 min (4,608-point k-mesh for the non-self-consistent bands) and 5.3 min (15,552-point k-mesh for the non-self-consistent bands) on 4 vCPUs (Intel Xeon).", "Together these used 33 vCPU-minutes."]}}